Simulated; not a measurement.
{"formula": "Cr2(PO4)3", "space_group": "R-3", "property": "orbital make-up of the electronic states", "method": {"name": "r²SCAN+U (U = 1 eV on Cr), with Löwdin's projections of the states", "program": "our DFT code", "known_error": "In our tests on eleven compounds of Cr to Ni, VASP's U, which acts on other orbitals than our DFT code's, gave the d states 1 to 9 points more of the valence edge, in one made the lowest empty state another band's, and moved the d states' centre up by up to 0.4 eV and the anion's p down by up to 0.6 in the five where those were compared, while another choice of orbitals often changes a share by 10 to 60% of itself."}, "notes": ["Our DFT code projects the states on free atoms' orbitals, made orthogonal by Löwdin's method, and our own script averages over energy, so counts and shares are approximate.", "A shell's centre is the mean energy of the middle 80% of its filled states, over all its element's atoms, and its marks are the means around their 10% and 90% points. Its count includes its share of the bonds, so a formally empty shell has one too.", "What a shell has below the lowest energy that is counted, as in the 2s bands of N, O and F, is left out, so its count can be short.", "Energies are from the Fermi level, and states are counted down to −12 eV. A shell may have gaps between its marks, so its centre is a mean and needn't be a level. Weight in a distant band can pull a mark far out, and the centre too.", "The U lowers the filled states of the shell that it acts on and raises the empty ones, so these figures depend on its size.", "Densities of states are of both spins, and are converged to about 5%, except beside narrow peaks and in dips. Those at the Fermi level are averaged over about 0.1 eV, so beside a steep edge they take in its tail.", "The rest of the states lies in shells that aren't named, such as most elements' outer s, or in no orbital, as between the atoms. Most metals' empty p shells aren't projected on, so their neighbours' counts and shares take in part of that weight.", "The remaining notes are on the crystal's structure and ground state.", "r²SCAN+U can choose the wrong magnetic order, or give one to a crystal that really has none."], "caution": "The crystal's structure or ground state is in some doubt; see the notes after the results.", "structure": {"cell": {"a": 8.202, "c": 21.506}, "sites": [["Cr", "6c", 0, 0, 0.1399], ["Cr", "6c", 0, 0, 0.3553], ["P", "18f", 0.0028, 0.2831, 0.7493], ["O", "18f", 0.0059, 0.8147, 0.1893], ["O", "18f", 0.015, 0.1887, 0.0888], ["O", "18f", 0.0764, 0.2113, 0.6969], ["O", "18f", 0.0795, 0.2193, 0.4032]], "relaxed_in": "r²SCAN+U (U = 1 eV on Cr)", "starting_structure": "a calculated one from the Materials Project"}, "values": {"filled_shells": {"Cr 3d": {"electrons_per_atom": 3.9, "centre_eV": -3.63, "lower_mark_eV": -7.1, "upper_mark_eV": -0.5}, "P 3p": {"electrons_per_atom": 1.0, "centre_eV": -5.56, "lower_mark_eV": -6.9, "upper_mark_eV": -2.3}, "O 2p": {"electrons_per_atom": 4.9, "centre_eV": -3.39, "lower_mark_eV": -7.1, "upper_mark_eV": -0.9}}, "states_at_the_fermi_level_per_eV_per_atom": 0.26, "mean_states_per_eV_per_atom_in_ranges_from_the_fermi_level": {"−1.5 to 0 eV": 0.58, "−0.3 to 0 eV": 0.32, "0 to 0.3 eV": 0.27, "0 to 1.5 eV": 0.12}, "shares_at_the_fermi_level_percent": {"O 2p": 60, "Cr 3d": 36, "P 3p": 1, "the rest": 3}, "states_at_the_fermi_level_per_eV_per_atom_of_its_element": {"Cr 3d": 0.81, "P 3p": 0.012, "O 2p": 0.22}}, "ground_state": {"method": "r²SCAN+U", "program": "our DFT code", "energy_above_hull_meV_per_atom": 77, "magnetic_order": "ferromagnetic"}, "notes_on_the_results": {"notes": ["Within 1.5 eV of the Fermi level the density of states, per eV and atom and averaged over about 0.1 eV, is highest (0.84) at −0.75 eV. Within 1.5 eV of the Fermi level it is lowest (0.000) at the upper end of that range.", "The remaining notes are on the crystal's structure and ground state.", "The crystal's relaxation began in space group P-1 with 34 atoms in the primitive cell, and ended within 0.03 Å of the higher symmetry of space group R-3.", "The electrons with a U may settle in several states, and this is the lowest that a search found in this cell.", "The crystal comes out as a metal with its U, which suits insulators: a U favours moments, and an order of charges or orbitals that would open a gap can be missed."]}, "run_times": {"this_property": ["Our DFT code, r²SCAN+U single point with density of states (34 atoms, 180 k-points, 990-point k-mesh for the density of states, spin-polarised): 11 min on 16 vCPUs (Intel Xeon)."]}}